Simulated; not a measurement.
{"title": "Ga(CH₃)₃(g) → Ga(CH₃)₂* + CH₃*, at two top atoms that face each other across a trough (bare Ga and bare N) on GaN(10-10)", "sort": "dissociative adsorption", "process": "epitaxy on GaN from the vapour, or its doping, pretreatment or contamination", "equation": "Ga(CH₃)₃(g) → Ga(CH₃)₂* + CH₃*", "surface": "GaN(10-10): the unreconstructed m-plane. It is clean. The site is two top atoms that face each other across a trough (Ga and N), which are bare. In the equation, * marks a group on the surface.", "molecules": ["trimethylgallium"], "series": [{"series": "dissociative adsorption, as the site changes (reaction: Ga(CH₃)₃(g) → Ga(CH₃)₂* + CH₃*; crystal: GaN; face: (10-10); cover of the other sites: none)", "what_changes": "the site", "here": "at two top atoms that face each other across a trough (bare Ga and bare N)"}, {"series": "dissociative adsorption, as the reaction changes (crystal: GaN; face: (10-10); cover of the other sites: none; at two top atoms that face each other across a trough (bare Ga and bare N))", "what_changes": "the reaction", "here": "Ga(CH₃)₃(g) → Ga(CH₃)₂* + CH₃*"}, {"series": "dissociative adsorption, as the crystal changes (reaction: Ga(CH₃)₃(g) → Ga(CH₃)₂* + CH₃*; face: (10-10); cover of the other sites: none; site: two top atoms that face each other across a trough)", "what_changes": "the crystal", "here": "GaN, at two top atoms that face each other across a trough (bare Ga and bare N)"}], "method": {"slab": "The slab has 6 atomic layers, and was built at the bulk's r²SCAN+rVV10 lattice constants. Its lowest two layers are held, as is the underside's ending of H. The top's reconstruction and cover were chosen, and weren't tested against others. For this record DFT relaxed all but the 48 held atoms of the slab's 112 (Ga₄₈N₄₈H₁₆), in a periodic cell of 12.71 by 10.35 Å at 90° (1.32 nm²) that is 25 Å high.", "dft": "Plane-wave PAW DFT in our DFT code, with a cutoff of 510 eV (around which the plane waves fade out), a 2×2 mesh of k-points shifted from Γ by 0.5 and 0.5 of a step, Gaussian smearing of 0.02 eV and a dipole correction. Each gas is one molecule in a box, at the same cutoff. Structures were converged on r²SCAN+rVV10's own forces, to 0.03 eV/Å unless a doubt says otherwise, by our optimiser, in which a learned potential only chooses the next point. Each energy is then a single point with a search for lower electronic states, magnetic ones included. The values in HSE06-D3(BJ), rev-vdW-DF2, RPBE and ωB97M-V are such single points on r²SCAN+rVV10's structures, and not those methods' own minima or saddles. RPBE has no dispersion term, so can put a state that dispersion binds, as it does a large adsorbed molecule, far too high.", "search": "Paths were searched with the potential PET-MAD (PET-MAD-S 1.6, learned from r²SCAN without spin), with D3(BJ) added. From 2 choices of reacting atoms it relaxed 111 poses with the bonds half made, tried to climb from 16 of them to saddles, and drove the bonds from 10 other starts, and found 7 paths, repeats included. The choices were of these sorts: Ga(CH₃)₂ goes to the Ga atom and CH₃ to the N atom; Ga(CH₃)₂ goes to the N atom and CH₃ to the Ga atom. 2 of the lowest paths were then tried in DFT. The record gives one that runs downhill from the gas if there is one, and otherwise the lowest, preferring those without side reactions. Each saddle has a negative curvature in DFT, and was followed down on both sides. A lower path, or another reaction altogether, may exist. Any barrier between the gas and the path's start wasn't searched for in DFT.", "zero_point_terms": "They are harmonic, from the vibrations of 15 atoms at and around the reacting bonds, with all the others held. Each is for r²SCAN+rVV10's own states, and needn't suit a method whose value is between others. None is given for a value whose free molecule isn't wholly among those atoms. ", "warnings": "The optimiser's points go through the program's interface for dynamics, which can warn of a trajectory's energy whenever the search jumps to an unrelated structure. A real change of electronic state at a given structure shows against its single point, and is then listed as a doubt."}, "known_errors": ["This sort of step missed our check against measurements. Against 3 measured activation energies of hydrides' and HCl's sticking on Si(001) and Ge(001), with zero-point terms added and the lowest of our mechanisms for each, r²SCAN+rVV10 was off by 0.33 eV on average (98% of their mean size), and too low in each. On the same structures the error was 0.26 eV (77%) in HSE06-D3(BJ), 0.21 eV (62%) in rev-vdW-DF2, 0.19 eV (57%) in RPBE. An apparent activation energy of sticking is only a rough measure of the saddle's energy from the gas.", "In 94 random steps of this kind, a second search with two to four times the tries found a path more than 0.1 eV lower, or one with no barrier, in 6, where barriers averaged 1.0 eV. Six slower ones hadn't ended, and neither search can find a mechanism that wasn't among its routes.", "On our structures, mostly of non-metals, VASP's single points repeated 133 of r²SCAN+rVV10's barriers to 0.008 eV on average (1% of their mean size), and 159 reaction energies to 0.012 eV (1%). A finer k-mesh moved such values by under 0.01 eV on average (under 1%), and by 0.17 eV at most.", "Energies are electronic ones, extrapolated to no smearing, with no zero-point, thermal or entropy terms and no spin–orbit coupling. They hold for this slab and coverage, and the slab's size wasn't varied for this case."], "reacting_bonds": {"site_and_mechanism": "Ga(CH₃)₂ goes to the N atom and CH₃ to the Ga atom", "bonds_to_form": ["Ga113–N14", "C114–Ga2"], "bonds_to_break": ["Ga113–C114"]}, "outcome": "One saddle was found on the path.", "values": [{"quantity": "barrier", "definition": "The energy of the saddle less that of the path's start.", "eV": {"r²SCAN+rVV10": 0.02, "HSE06-D3(BJ)": 0.02, "rev-vdW-DF2": 0.02, "RPBE": 0.01, "ωB97M-V": 0.03}, "agreement": "The slab's 4 methods with dispersion span 0.01 eV.", "zero_point_term_to_add_eV": {"r²SCAN+rVV10": -0.01}}, {"quantity": "saddle's energy from the gas", "definition": "The energy of the saddle less that of the reactants apart. It's negative where the saddle lies below the gas's level.", "eV": {"r²SCAN+rVV10": -1.65, "HSE06-D3(BJ)": -1.77, "rev-vdW-DF2": -1.33, "RPBE": -0.14, "ωB97M-V": -1.72}, "agreement": "The slab's 4 methods with dispersion agree on the sign, and span 0.44 eV, or 27% of r²SCAN+rVV10's value. RPBE, without dispersion, has the same sign as r²SCAN+rVV10."}, {"quantity": "reverse barrier", "definition": "The energy of the saddle less that of the path's end.", "eV": {"r²SCAN+rVV10": 0.36, "HSE06-D3(BJ)": 0.35, "rev-vdW-DF2": 0.39, "RPBE": 0.52, "ωB97M-V": 0.35}, "agreement": "The slab's 4 methods with dispersion span 0.04 eV, or 11% of r²SCAN+rVV10's value.", "zero_point_term_to_add_eV": {"r²SCAN+rVV10": -0.01}}, {"quantity": "adsorption energy", "definition": "The energy of the path's start less that of the reactants apart. It's negative where the gas binds, before it reacts. Only places near the reacting sites were searched.", "eV": {"r²SCAN+rVV10": -1.67, "HSE06-D3(BJ)": -1.79, "rev-vdW-DF2": -1.35, "RPBE": -0.15, "ωB97M-V": -1.75}, "agreement": "The slab's 4 methods with dispersion agree on the sign, and span 0.44 eV, or 26% of r²SCAN+rVV10's value. RPBE, without dispersion, has the same sign as r²SCAN+rVV10."}, {"quantity": "reaction energy", "definition": "The energy of the path's end less that of the reactants apart. It's negative where the step releases energy. The product is the minimum in which this path ends, and may not be the lowest.", "eV": {"r²SCAN+rVV10": -2.01, "HSE06-D3(BJ)": -2.12, "rev-vdW-DF2": -1.73, "RPBE": -0.66, "ωB97M-V": -2.06}, "agreement": "The slab's 4 methods with dispersion agree on the sign, and span 0.39 eV, or 19% of r²SCAN+rVV10's value. RPBE, without dispersion, has the same sign as r²SCAN+rVV10."}], "notes": ["No rate is given, since the barrier or the vibrations that were calculated don't support one."], "states": {"about": "All of these are r²SCAN+rVV10's, unless a key names another method. An atom's number is its place in the cell, and a bonded neighbour is any atom within about 1.3 times the sum of the covalent radii, which at a saddle can be a mere contact. Energies count from the surface before the step, with any arriving gas far away. An imaginary wavenumber is from DFT's curvature along a direction that the optimiser's model gave, so its size is a lower limit. Stiff vibrations are the harmonic ones above 1300 cm⁻¹, of the atoms around the reacting bonds alone. A slab's gap and edges are those of the whole thin slab at its k-points, surface states and underside included, so they aren't the material's own. Those points omit Γ, so they can overstate even the slab's gap, and serve only to compare states. Where a molecule has no bound empty level, its LUMO is a state of its box. The dipole is the whole cell's, and is positive where its positive end is on top.", "in_order": [{"state": "the surface before the step", "is": "a minimum", "bonded_neighbours_Å": {"Ga2": "N6 1.81, N22 1.90, N23 1.90", "N14": "Ga10 1.81, Ga18 1.88, Ga19 1.88"}, "bader_charges_e": {"Ga2": 1.55, "N14": -1.59}, "gap_eV": {"r²SCAN+rVV10": 2.66, "HSE06-D3(BJ)": 3.49}, "band_edges_from_the_vacuum_eV": {"r²SCAN+rVV10": {"highest_filled": -5.93, "lowest_empty": -3.26}, "HSE06-D3(BJ)": {"highest_filled": -6.32, "lowest_empty": -2.84}}, "dipole_e_Å": 0.14}, {"state": "the arriving gas", "is": "a molecule of GaC₃H₉", "lengths_Å": {"Ga113–C114": 1.96}, "stiff_vibrations_per_cm": [1447, 1454, 3019, 3089, 3118], "bonded_neighbours_Å": {"Ga113": "C118 1.96, C114 1.96, C122 1.96", "C114": "H116 1.09, H117 1.09, H115 1.09, Ga113 1.96"}, "bader_charges_e": {"Ga113": 1.31, "C114": -0.41}, "homo_lumo_gap_eV": {"r²SCAN+rVV10": 5.45, "HSE06-D3(BJ)": 6.18}}, {"state": "the path's start", "is": "a minimum", "energy_eV": -1.67, "lengths_Å": {"Ga113–N14": 2.09, "C114–Ga2": 3.24, "Ga113–C114": 2.02}, "stiff_vibrations_per_cm": [1447, 1471, 2963, 3039, 3068], "bonded_neighbours_Å": {"Ga2": "N6 1.81, N23 1.91, N22 1.91", "N14": "Ga10 1.86, Ga19 1.92, Ga18 1.92, Ga113 2.09", "Ga113": "C122 1.99, C118 2.02, C114 2.02, N14 2.09", "C114": "H117 1.09, H116 1.10, H115 1.10, Ga113 2.02"}, "bader_charges_e": {"Ga2": 1.58, "N14": -1.63, "Ga113": 1.38, "C114": -0.43, "sum over the atoms from the gas": -0.09}, "gap_eV": {"r²SCAN+rVV10": 2.65, "HSE06-D3(BJ)": 3.49}, "dipole_e_Å": 0.07}, {"state": "the saddle", "is": "a saddle", "energy_eV": -1.65, "lengths_Å": {"Ga113–N14": 2.08, "C114–Ga2": 2.74, "Ga113–C114": 2.06}, "angles_deg": {"C114–Ga113–N14": 108, "Ga113–C114–Ga2": 80}, "imaginary_wavenumber_per_cm": 52, "stiff_vibrations_per_cm": [1441, 1476, 2955, 3025, 3051], "bonded_neighbours_Å": {"Ga2": "N6 1.83, N22 1.92, N23 1.93", "N14": "Ga10 1.86, Ga19 1.94, Ga18 1.95, Ga113 2.08", "Ga113": "C122 1.97, C118 2.02, C114 2.06, N14 2.08", "C114": "H116 1.10, H117 1.10, H115 1.10, Ga113 2.06"}, "bader_charges_e": {"Ga2": 1.6, "N14": -1.62, "Ga113": 1.37, "C114": -0.47, "sum over the atoms from the gas": -0.06}, "gap_eV": {"r²SCAN+rVV10": 2.58, "HSE06-D3(BJ)": 3.43}, "dipole_e_Å": 0.13}, {"state": "the path's end", "is": "a minimum", "energy_eV": -2.01, "lengths_Å": {"Ga113–N14": 1.95, "C114–Ga2": 1.99, "Ga113–C114": 2.74}, "stiff_vibrations_per_cm": [1432, 1489, 2921, 3025, 3128], "bonded_neighbours_Å": {"Ga2": "N6 1.88, N22 2.02, N23 2.02, C114 1.99", "N14": "Ga10 1.88, Ga113 1.95, Ga19 1.97, Ga18 1.99", "Ga113": "C118 1.95, C122 1.96, N14 1.95", "C114": "H117 1.09, H115 1.10, H116 1.11, Ga2 1.99"}, "bader_charges_e": {"Ga2": 1.58, "N14": -1.64, "Ga113": 1.4, "C114": -0.43, "sum over the atoms from the gas": 0.13}, "gap_eV": {"r²SCAN+rVV10": 2.1, "HSE06-D3(BJ)": 2.95}, "dipole_e_Å": 0.38}]}, "structures": {"about": "Positions in Å of the reacting groups and the atoms that hold them, with the vacuum along +z. The slab is periodic in its plane, so two bonded atoms may be printed a cell apart. The minima and saddles are r²SCAN+rVV10's.", "the path's start": "Ga2 4.76 2.70 13.68; N6 4.77 4.50 13.90; Ga10 4.77 -2.45 13.69; N14 4.77 -0.60 13.91; Ga18 3.15 -0.02 13.03; Ga19 6.38 -0.02 13.03; N22 3.18 1.91 12.97; N23 6.35 1.91 12.97; Ga113 4.76 0.14 15.86; C114 3.14 1.31 16.11; H115 3.30 2.37 15.86; H116 2.26 0.91 15.59; H117 2.90 1.31 17.18; C118 6.40 1.30 16.12; H119 6.64 1.29 17.19; H120 7.27 0.90 15.59; H121 6.24 2.36 15.87; C122 4.75 -1.66 16.70; H123 3.86 -2.20 16.35; H124 5.64 -2.21 16.37; H125 4.74 -1.72 17.79", "the saddle": "Ga2 4.73 2.67 13.75; N6 4.76 4.49 13.91; Ga10 4.77 -2.44 13.67; N14 4.79 -0.59 13.93; Ga18 3.16 -0.01 13.05; Ga19 6.39 -0.02 13.01; N22 3.17 1.91 12.94; N23 6.33 1.91 12.99; Ga113 4.96 0.31 15.81; C114 3.45 1.70 15.97; H115 3.49 2.76 15.70; H116 2.52 1.25 15.61; H117 3.40 1.73 17.07; C118 6.70 1.32 16.06; H119 7.00 1.25 17.11; H120 7.51 0.88 15.47; H121 6.57 2.40 15.86; C122 4.60 -1.24 16.97; H123 3.60 -1.63 16.76; H124 5.33 -2.04 16.77; H125 4.65 -1.02 18.03", "the path's end": "Ga2 4.73 2.67 14.05; N6 4.77 4.54 13.87; Ga10 4.76 -2.54 13.58; N14 4.79 -0.70 13.96; Ga18 3.15 0.00 13.06; Ga19 6.39 0.00 13.05; N22 3.19 1.92 12.99; N23 6.31 1.92 13.05; Ga113 4.90 -0.49 15.90; C114 4.27 2.17 15.93; H115 3.58 2.98 16.19; H116 3.67 1.27 16.10; H117 5.08 2.22 16.65; C118 6.59 0.01 16.73; H119 6.39 0.39 17.74; H120 7.24 -0.86 16.81; H121 7.13 0.76 16.16; C122 3.43 -1.43 16.78; H123 2.47 -1.12 16.36; H124 3.53 -2.51 16.63; H125 3.44 -1.26 17.86"}, "run_times": ["relaxations with the learned potential PET-MAD and D3(BJ) (112 atoms): 22 s on 8 vCPUs (Intel Xeon).", "search for the step's paths with the learned potential PET-MAD and D3(BJ) (125 atoms): 2,915 s on 16 vCPUs (AMD EPYC).", "r²SCAN+rVV10 relaxation in our DFT code, with the learned potential PET-MAD choosing the steps, 4 runs (112 to 125 atoms): 55 to 141 s each on 16 vCPUs (AMD EPYC, Intel Xeon).", "r²SCAN+rVV10 single point in our DFT code, with a search for lower electronic states, 7 runs (112 to 125 atoms): 89 to 395 s each on 16 vCPUs (AMD EPYC, Intel Xeon).", "r²SCAN+rVV10 relaxation of a molecule in our DFT code, with the learned potential PET-MAD choosing the steps (13 atoms): 19 s on 8 vCPUs (AMD EPYC).", "r²SCAN+rVV10 single point of a molecule in our DFT code, with a search for lower electronic states (13 atoms): 30 s on 8 vCPUs (AMD EPYC).", "r²SCAN+rVV10 search for saddles and their ends in our DFT code, with the learned potential PET-MAD choosing the steps (125 atoms): 2,700 s on 16 vCPUs (AMD EPYC).", "rev-vdW-DF2 single point of a molecule in our DFT code, with a search for lower electronic states (13 atoms): 15 s on 8 vCPUs (AMD EPYC).", "RPBE single point of a molecule in our DFT code, with a search for lower electronic states (13 atoms): 14 s on 8 vCPUs (AMD EPYC).", "HSE06-D3(BJ) single point of a molecule in our DFT code, with a search for lower electronic states (13 atoms): 25 s on 8 vCPUs (AMD EPYC).", "ωB97M-V single point of a molecule in our DFT code, with a search for lower electronic states (13 atoms): 55 s on 8 vCPUs (AMD EPYC).", "rev-vdW-DF2 single point in our DFT code, with a search for lower electronic states (112 atoms): 70 s on 16 vCPUs (AMD EPYC).", "RPBE single point in our DFT code, with a search for lower electronic states (112 atoms): 53 s on 16 vCPUs (AMD EPYC).", "HSE06-D3(BJ) single point in our DFT code, with a search for lower electronic states (112 atoms): 26 s on one H200.", "ωB97M-V single point in our DFT code, with a search for lower electronic states (112 atoms): 59 s on one H200.", "rev-vdW-DF2 single points on 3 structures in our DFT code, with a search for lower electronic states (125 atoms): 294 s on 16 vCPUs (AMD EPYC).", "RPBE single points on 3 structures in our DFT code, with a search for lower electronic states (125 atoms): 328 s on 16 vCPUs (AMD EPYC).", "HSE06-D3(BJ) single points on 3 structures in our DFT code, with a search for lower electronic states (125 atoms): 4,677 s on 16 vCPUs (Intel Xeon).", "ωB97M-V single points on 3 structures in our DFT code, with a search for lower electronic states (125 atoms): 21,216 s on 16 vCPUs (Intel Xeon).", "r²SCAN+rVV10 force constants by finite differences in our DFT code, 4 runs (112 to 125 atoms): 834 to 2,649 s each on 16 vCPUs (AMD EPYC, Intel Xeon).", "r²SCAN+rVV10 force constants by finite differences in our DFT code (13 atoms): 222 s on 8 vCPUs (AMD EPYC)."]}